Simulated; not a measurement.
{"formula": "UNp4S10", "space_group": "I4/m", "property": "refractive index and optical absorption", "method": {"name": "r²SCAN by independent particles, moved to HSE06's gap, without excitons, local fields, phonons or spin–orbit coupling", "program": "dft", "known_error": "In our test on PbTe, whose gap spin–orbit coupling nearly closes, this method falsely made it a solar cell of 28% efficiency."}, "notes": ["Spin–orbit coupling, which is left out, splits a partly filled f shell, and may change the gap and this spectrum markedly.", "The onsets share the error of HSE06's gap. We have no test on such magnets, and in our tests on four magnetic dioxides of actinides HSE06 missed the measured gap by 0.3 eV on average.", "Coordinates of k are in the reciprocal axes of the conventional cell.", "The remaining notes are on the crystal's structure and ground state.", "A partly filled 5f shell has several states in r²SCAN, and a calculation can end in one that is up to 0.1 eV per atom above the lowest, with another gap and another ranking of the magnetic orders.", "The ground state's moments on uranium and neptunium are the spins alone, without the orbital moments that spin–orbit coupling brings. The real moments on uranium and neptunium, and their order, may be quite different, or they may vanish.", "r²SCAN puts the filled 5f levels of uranium and neptunium too high and the empty ones too low, so the real gap may be much wider than r²SCAN's.", "With spin–orbit coupling a gap in r²SCAN is usually too narrow, so it needn't be nearer the real one than the gap without.", "r²SCAN can choose the wrong magnetic order, or give one to a crystal that really has none."], "caution": "Some of these results are doubtful; see the notes after them.", "structure": {"cell": {"a": 10.283, "c": 6.486}, "sites": [["U", "2a", 0, 0, 0], ["Np", "8h", 0.1996, 0.4003, 0], ["S", "4d", 0, 0.5, 0.25], ["S", "16i", 0.0997, 0.2009, 0.2494]], "relaxed_in": "r²SCAN", "starting_structure": "a calculated one from the Alexandria database"}, "values": {"refractive_index_at_long_wavelengths": 2.91, "electronic_permittivity": 8.44, "refractive_index_at_589_nm": 3.71, "refractive_index_at_589_nm_by_polarisation": {"across c": 3.68, "along c": 3.85}, "birefringence_at_long_wavelengths": 0.077, "birefringence_at_589_nm": 0.173, "abbe_number": null, "onset_of_direct_absorption_at_1_per_μm_eV": 1.99, "onset_above_band_gap_eV": 0.03, "onset_of_direct_absorption_at_10_per_μm_eV": 2.03, "direct_absorption_at_589_nm_per_μm": 20, "efficiency_of_an_ideal_solar_cell_0.5_μm_thick_by_direct_absorption_percent": 22.6}, "ground_state": {"method": "r²SCAN", "program": "dft", "energy_above_hull_meV_per_atom": 21, "magnetic_order": "ferromagnetic"}, "notes_on_the_results": {"notes": ["Spin–orbit coupling takes much of r²SCAN's gap, so this spectrum, which lacks it, may be far from the real one.", "Every transition is moved up by 1.58 eV, which makes the least direct gap 1.99 eV, as in HSE06. The band gap in HSE06 is 1.96 eV, and without phonons nothing is absorbed between the two.", "The transition across r²SCAN's least direct gap, at a point near k = (0, 0, 0.51), is weak: its Kane energy 2|p|²/m is 0.05 eV, as a mean over polarisations (0.07 across c and 0.00 along c). That is summed over the 2 transitions within about 0.03 eV of the lowest. The first transition at that point whose mean Kane energy is 1 eV or more lies 2.53 eV higher. But absorption is strong just above that gap, so the transition across the least direct gap doesn't describe the edge.", "The polarisations' onsets lie close together: their spread, from where one reaches 1 per μm to where all do, is 0.03 eV.", "Up to 9 eV, the mean ε₂, smoothed by 0.1 eV, has 5 peaks, of which the lowest in energy and the most prominent are 6.4 at 2.2 eV, 5.5 at 3.4 eV, 7.8 at 4.5 eV and 11 at 5.4 eV.", "Light of 589 nm lies above the direct gap, so the index there is the real part of a complex one, which we haven't tested and which can change fast with the wavelength. The mean index doesn't rise from 656 nm to 486, where it is 3.48 and 2.72, so it has no Abbe number.", "Sunlight (AM1.5G) offers 15.4 mA/cm² above the band gap of 1.96 eV, of which a film 500 nm thick on a mirror, with no reflection at its front, absorbs 14.7. With only the radiative loss of a perfect absorber with that gap, a film's efficiency would be 22.6%. That is as uncertain as the absorption near the edge.", "The shift exceeds the gap that it corrects, so the strength of the absorption near the edge is uncertain. Where that absorption is strong, the index is uncertain too, even at long wavelengths. In a magnet one shift for all transitions is crude, and those within an ion's own shell, which colour many such crystals, are missing. With uranium and Np, spin–orbit coupling could lower the edge by anything from almost nothing to about 1.2 eV, and no value from this spectrum is corrected for that. If p, d or f levels of uranium and Np form a band edge, spin–orbit coupling mixes them, which can brighten a weak or forbidden transition, though not one that parity forbids. r²SCAN misplaces the f levels of uranium and Np, so the transitions from or to them are unreliable."]}, "run_times": {"this_property": ["HSE06 single point with band energies, 2 runs (15 atoms, 24 k-points, bands at 7 k-points, spin-polarised): 9.6 to 25 min each on 16 vCPUs (Intel Xeon).", "PBEsol+U single point, 4 runs (15 atoms, 3×3×3 k-mesh, spin-polarised): 32 s to 17 min each on 4 vCPUs (Intel Xeon), summing to 36 min.", "PBEsol+U single point (15 atoms, 3×3×3 k-mesh, spin-polarised): 35 s on 16 vCPUs (AMD EPYC).", "PBEsol+U search for the lowest filling of the orbitals (15 atoms, 3×3×3 k-mesh, spin-polarised, light settings): 5.5 min on 4 vCPUs (Intel Xeon).", "r²SCAN single point with independent-particle optics, 2 runs (15 atoms, 160 k-points, spin-polarised): 98 s (1 k-point for the optics, 79 empty bands) and 14 min (124 empty bands, k·p interpolation between the k-points) on 16 vCPUs (Intel Xeon).", "Together these used 17 vCPU-hours."]}}